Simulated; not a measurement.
{"formula": "NbMn4In", "space_group": "F-43m", "property": "orbital make-up of the electronic states", "method": {"name": "r²SCAN, with Löwdin's projections of the states", "program": "our DFT code", "known_error": "In our tests on 61 crystals, our DFT code and VASP agreed within 0.05 eV on a centre and 1 point on a share nine times in ten, but another choice of orbitals often changes a share by 10 to 60% of itself, and typically moves a centre by 0.1 eV, or by 0.3 for an early metal's d and 0.7 for a metal's p."}, "notes": ["Our DFT code projects the states on free atoms' orbitals, made orthogonal by Löwdin's method, and our own script averages over energy, so counts and shares are approximate.", "A shell's centre is the mean energy of the middle 80% of its filled states, over all its element's atoms, and its marks are the means around their 10% and 90% points. Its count includes its share of the bonds, so a formally empty shell has one too.", "Energies are from the Fermi level, and states are counted down to −12 eV, or −17 for Nb 4d, In 5s and In 5p. A shell may have gaps between its marks, so its centre is a mean and needn't be a level. Weight in a distant band can pull a mark far out, and the centre too.", "Densities of states are of both spins, and are converged to about 5%, except beside narrow peaks and in dips. Those at the Fermi level are averaged over about 0.1 eV, so beside a steep edge they take in its tail.", "The rest of the states lies in shells that aren't named, such as most elements' outer s, or in no orbital, as between the atoms. Most metals' empty p shells aren't projected on, so their neighbours' counts and shares take in part of that weight.", "These states are calculated without spin–orbit coupling, which would split In 5p.", "The remaining notes are on the crystal's structure and ground state.", "r²SCAN can give a metal moments that are too large, or that the real one lacks, and can choose the wrong order."], "caution": "The crystal's structure or ground state is in some doubt; see the notes after the results.", "values": {"filled_shells": {"Nb 4d": {"electrons_per_atom": 4.5, "centre_eV": -2.21, "lower_mark_eV": -4.7, "upper_mark_eV": -0.6}, "Mn 3d": {"electrons_per_atom": 5.8, "centre_eV": -2.49, "lower_mark_eV": -4.2, "upper_mark_eV": -0.8}, "In 5s": {"electrons_per_atom": 1.2, "centre_eV": -6.98, "lower_mark_eV": -8.3, "upper_mark_eV": -3.2}, "In 5p": {"electrons_per_atom": 2.7, "centre_eV": -3.49, "lower_mark_eV": -5.7, "upper_mark_eV": -0.9}}, "states_at_the_fermi_level_per_eV_per_atom": 0.87, "mean_states_per_eV_per_atom_in_ranges_from_the_fermi_level": {"−1.5 to 0 eV": 0.87, "−0.3 to 0 eV": 0.8, "0 to 0.3 eV": 0.89, "0 to 1.5 eV": 0.93}, "shares_at_the_fermi_level_percent": {"Mn 3d": 61, "Nb 4d": 19, "In 5p": 8, "In 5s": 1, "the rest": 12}, "states_at_the_fermi_level_per_eV_per_atom_of_its_element": {"Nb 4d": 0.97, "Mn 3d": 0.8, "In 5s": 0.034, "In 5p": 0.39}}, "structure": {"cell": {"a": 7.077}, "sites": [["Nb", "4a", 0, 0, 0], ["Mn", "16e", 0.6244, 0.6244, 0.6244], ["In", "4c", 0.25, 0.25, 0.25]], "relaxed_in": "r²SCAN", "starting_structure": "a calculated one from the Alexandria database"}, "ground_state": {"method": "r²SCAN", "program": "our DFT code", "energy_above_hull_meV_per_atom": 91, "magnetic_order": "antiferromagnetic"}, "notes_on_the_results": {"notes": ["Within 1.5 eV of the Fermi level the density of states, per eV and atom and averaged over about 0.1 eV, is highest (2.05) at the lower end of that range. Within 1.5 eV of the Fermi level it is lowest (0.43) at −0.45 eV.", "The remaining notes are on the crystal's structure and ground state.", "In its magnetic order, a distortion shifts atoms by up to 0.03 Å, which is averaged out in the structure that is given."]}, "run_times": {"this_property": ["Our DFT code, r²SCAN single point with density of states (12 atoms, 245 k-points, 1,690-point k-mesh for the density of states, spin-polarised): 50 s on 16 vCPUs (AMD EPYC)."]}}